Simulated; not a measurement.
{"material": "amorphous SiO₂/largely crystalline HfO₂ with an oxide layer of 75% La and 25% Sn", "family": "dipole layers between amorphous silica and largely crystalline hafnia", "design": {"dopant": "Sn", "codopant": "La", "share": 75}, "added_cations_1e14_per_cm2": {"La": 5.44, "Sn": 1.81}, "method": "Learned potentials made this structure. NEP89 quenched the two films, and PET-MAD relaxed them, and then, with every mass set to 25 u, melted the middle of the stack at 5000 K, held it at 3200 K for 4.5 ps, cooled it to 1400 K in 9 ps and then to 100 K, and relaxed it. r²SCAN at 500 eV (PAW, Γ point, dipole correction) then relaxed it for up to 12 steps, towards 0.12 eV/Å. Atoms tagged 0 stayed where the potentials put them, and those tagged 2 moved as one body. The undoped stacks' and crystalline oxides' values were calculated beforehand in the DFT code, with the same PAW files. A threshold shift is the vacuum step of a blank, which is the same stack with a layer of HfO₂, less this stack's.", "check_against_measurements": "This method missed its check: for six elements, differences between mean shifts were 0.32 V off, where 0.25 was allowed and predicting no change gives 0.44. That supports a large change's direction, and not its size. The other quantities are unchecked. No measured shift was compared for Sn.", "limits": "There is no silicon channel, gate metal or fixed charge, and the layer was put at the interface by hand. The potentials have no explicit long-range electrostatics. PET-MAD's energies favour large dipoles more than r²SCAN's do, so it probably exaggerates differences between layers. The slab's free faces can set its gap. The melt's height is fixed by an assumed volume for each oxide, which the added thickness mostly repeats.", "note": "This is one small glass. Its step scatters from glass to glass by 0.6 to 1.2 V, depending on the layer, so only the mean of many is a prediction. A state's shares are as the DFT code divides it among the atoms, and another division would give other shares.", "zero_of_the_shifts": "The blank only adds HfO₂ to HfO₂, which should shift nothing, yet its vacuum step lies 0.26 ± 0.05 V from that of the stack with no layer, for an unknown cause. So the zero of these shifts is unsure by about that much, and those from the blank were mostly more negative than the measured ones.", "threshold_shift_of_all_cells_V": {"mean": -0.511, "standard_error": 0.065, "cells": 123, "mean_from_the_stack_with_no_layer": -0.237}, "r2SCAN": {"vacuum_step_hafnia_less_silica_eV": -2.067, "slab_gap_eV": 2.589, "highest_filled_state_shares": {"O": 0.93, "Si": 0.04, "Hf": 0.01, "La": 0.01, "Sn": 0.0}, "lowest_empty_state_shares": {"O": 0.57, "Si": 0.01, "Hf": 0.02, "La": 0.05, "Sn": 0.35}, "threshold_shift_V": 0.427, "largest_force_left_eV_per_angstrom": 1.181, "dopants": {"La": {"effective_coordination_number": 4.55, "oxygen_bond_angstrom": 2.374, "share_of_its_oxygens_on_Si": 0.46, "share_of_its_oxygens_on_Hf": 0.46}, "Sn": {"effective_coordination_number": 4.71, "oxygen_bond_angstrom": 2.064, "share_of_its_oxygens_on_Si": 0.11, "share_of_its_oxygens_on_Hf": 0.44}}, "Si_O_Si_bridges": 40, "oxygens_on_one_Si": 16, "O_O_bonds": 0}, "HSE06_on_that_structure": {"vacuum_step_hafnia_less_silica_eV": -2.217, "slab_gap_eV": 3.681}, "structure_from_the_learned_potentials": {"cell_angstrom": [10.5, 10.5, 29.0], "elements": "O O Si O Si O Si O O O O Si O Si O O Si O O O O O O Si O O O O Si O O O Si Si Si O O Si O O Si O Si O O Si Si O O Si O Si Si O Si Si O O O O O O O O O O O Si O O Si Si O O Hf Hf O O O Hf Hf O O O O Hf Hf O Hf O Hf Hf O O O O O O O Hf Hf O O O O O O O O O Hf Hf O O O Hf Hf O O Hf O Hf O O O O Hf O Hf Hf O Hf Hf O O O O O Hf O Hf O O O La O O O O O O Sn O O O La La Sn O La O O O La La", "tags": "000011001110110101010000001100001000010110110011101011110100011001001010111221221112122122212111212211112111122112121222212221112221122212121221111111111111111111111", "positions_angstrom": [[2.664, 7.051, 7.234], [5.564, 3.476, 7.706], [6.219, 0.589, 6.736], [2.446, 10.055, 8.646], [3.636, 4.97, 16.984], [5.731, 1.164, 10.182], [6.163, 3.412, 6.205], [1.375, 8.033, 5.202], [9.515, 7.51, 15.806], [6.763, 6.574, 9.818], [0.966, 5.658, 10.737], [8.824, 4.387, 7.023], [2.302, 4.803, 17.917], [4.988, 2.281, 11.156], [7.292, 1.156, 7.848], [9.593, 7.038, 11.87], [5.41, 6.345, 5.712], [4.172, 7.137, 9.556], [6.736, 7.254, 5.402], [0.162, 10.461, 9.798], [0.376, 8.959, 7.453], [8.032, 5.595, 7.703], [9.531, 3.603, 8.264], [0.558, 3.048, 8.286], [3.46, 4.846, 8.284], [6.916, 9.828, 6.001], [7.419, 1.976, 18.791], [4.416, 3.444, 10.174], [0.179, 8.973, 5.855], [4.008, 6.889, 5.018], [3.392, 2.081, 8.306], [5.607, 4.732, 5.388], [9.065, 5.645, 12.682], [7.649, 8.38, 6.193], [3.836, 6.4, 8.161], [9.908, 4.815, 5.883], [5.872, 1.86, 5.739], [9.748, 0.456, 11.026], [5.21, 6.528, 7.31], [1.028, 8.133, 9.96], [7.708, 3.109, 11.756], [7.77, 8.082, 7.804], [5.414, 7.077, 10.66], [9.397, 6.882, 9.383], [9.162, 8.438, 5.556], [3.307, 0.58, 7.684], [7.934, 6.788, 8.751], [7.787, 2.66, 10.171], [8.381, 4.576, 11.652], [0.934, 4.253, 5.777], [9.538, 0.268, 15.457], [4.21, 3.451, 8.57], [7.248, 1.266, 9.535], [3.964, 1.018, 14.609], [0.989, 9.388, 8.922], [3.229, 2.021, 13.61], [0.987, 2.714, 5.156], [3.769, 1.664, 12.028], [1.383, 4.032, 7.307], [1.86, 5.415, 5.144], [4.829, 0.07, 7.432], [1.225, 3.002, 9.703], [6.08, 3.075, 12.092], [2.594, 0.757, 6.228], [7.766, 3.491, 6.224], [10.307, 1.857, 11.619], [0.278, 0.039, 5.348], [2.464, 6.873, 5.614], [5.894, 8.448, 11.354], [0.528, 1.597, 7.537], [0.07, 6.917, 10.482], [1.073, 1.298, 6.007], [7.127, 9.054, 14.764], [4.324, 7.779, 14.202], [8.925, 5.38, 19.817], [2.501, 8.706, 23.562], [1.031, 8.709, 22.168], [9.679, 2.801, 15.306], [9.002, 8.717, 21.961], [2.503, 1.704, 23.561], [6.302, 10.444, 18.689], [10.268, 10.451, 20.35], [7.764, 7.076, 19.88], [1.356, 10.458, 23.982], [7.821, 6.192, 13.6], [2.502, 5.202, 23.559], [10.419, 3.456, 22.446], [4.578, 5.645, 18.198], [7.756, 5.208, 23.546], [3.8, 6.955, 23.931], [5.165, 6.957, 22.456], [5.975, 3.398, 18.147], [3.799, 10.456, 23.936], [9.946, 3.407, 20.305], [10.172, 6.984, 20.323], [7.324, 3.422, 16.582], [9.002, 1.707, 21.964], [9.863, 9.337, 17.953], [1.034, 5.205, 22.163], [5.163, 10.456, 22.458], [3.392, 5.353, 19.894], [6.82, 6.38, 16.66], [4.964, 10.482, 20.368], [4.966, 6.907, 20.363], [3.748, 8.71, 21.976], [4.989, 8.755, 18.297], [2.457, 7.076, 19.739], [10.019, 1.878, 18.118], [4.82, 3.44, 20.07], [6.278, 8.708, 22.162], [5.166, 3.456, 22.455], [0.907, 3.496, 18.677], [2.174, 2.0, 18.194], [6.28, 1.705, 22.169], [7.186, 0.317, 16.787], [10.421, 6.957, 22.444], [3.662, 8.645, 19.866], [9.053, 6.96, 23.914], [6.609, 10.455, 23.98], [7.755, 8.708, 23.547], [9.006, 5.209, 21.961], [6.308, 6.913, 18.447], [1.355, 3.457, 23.982], [9.051, 10.46, 23.924], [3.752, 1.704, 21.975], [2.57, 10.265, 19.437], [9.054, 8.693, 19.704], [7.106, 4.862, 19.036], [7.757, 1.706, 23.551], [10.417, 10.46, 22.448], [3.8, 3.452, 23.931], [3.53, 1.684, 19.71], [9.024, 1.475, 19.918], [6.28, 5.208, 22.161], [6.61, 3.46, 23.977], [1.358, 6.954, 23.977], [3.435, 3.645, 13.587], [9.05, 3.458, 23.917], [8.554, 1.877, 16.664], [3.752, 5.203, 21.975], [10.009, 1.496, 13.756], [1.034, 1.708, 22.166], [6.611, 6.959, 23.975], [7.758, 10.31, 20.071], [1.441, 3.749, 11.754], [10.25, 4.938, 13.475], [8.266, 2.229, 12.994], [9.619, 10.157, 12.464], [1.561, 1.801, 13.648], [3.377, 5.863, 15.705], [8.229, 0.218, 10.334], [2.307, 7.524, 14.785], [4.936, 1.472, 18.257], [9.944, 4.907, 18.145], [4.546, 3.688, 16.687], [4.861, 9.604, 15.435], [7.714, 8.6, 12.649], [8.492, 9.103, 16.277], [5.019, 6.002, 11.792], [5.084, 5.455, 13.892], [2.614, 9.058, 16.18], [2.202, 3.612, 20.211], [7.474, 8.668, 18.084], [1.297, 10.436, 17.409], [8.866, 5.393, 15.833]]}, "structure_after_r2SCAN": {"cell_angstrom": [10.5, 10.5, 29.0], "elements": "O O Si O Si O Si O O O O Si O Si O O Si O O O O O O Si O O O O Si O O O Si Si Si O O Si O O Si O Si O O Si Si O O Si O Si Si O Si Si O O O O O O O O O O O Si O O Si Si O O Hf Hf O O O Hf Hf O O O O Hf Hf O Hf O Hf Hf O O O O O O O Hf Hf O O O O O O O O O Hf Hf O O O Hf Hf O O Hf O Hf O O O O Hf O Hf Hf O Hf Hf O O O O O Hf O Hf O O O La O O O O O O Sn O O O La La Sn O La O O O La La", "tags": "000011001110110101010000001100001000010110110011101011110100011001001010111221221112122122212111212211112111122112121222212221112221122212121221111111111111111111111", "positions_angstrom": [[2.664, 7.051, 7.234], [5.564, 3.476, 7.706], [6.219, 0.589, 6.736], [2.446, 10.055, 8.646], [3.725, 5.376, 16.549], [5.731, 1.116, 10.15], [6.163, 3.412, 6.205], [1.375, 8.033, 5.202], [10.597, 7.663, 15.092], [6.879, 6.737, 9.903], [1.097, 5.646, 10.52], [8.824, 4.387, 7.023], [2.528, 5.076, 17.601], [4.984, 2.215, 11.104], [7.292, 1.156, 7.848], [9.696, 6.987, 11.697], [5.41, 6.345, 5.712], [4.186, 7.166, 9.542], [6.736, 7.254, 5.402], [0.128, 10.477, 9.703], [0.376, 8.959, 7.453], [8.032, 5.595, 7.703], [9.531, 3.603, 8.264], [0.558, 3.048, 8.286], [3.46, 4.846, 8.284], [6.916, 9.828, 6.001], [7.528, 2.287, 18.311], [4.401, 3.415, 10.187], [0.179, 8.973, 5.855], [4.008, 6.889, 5.018], [3.392, 2.081, 8.306], [5.607, 4.732, 5.388], [9.138, 5.631, 12.484], [7.649, 8.38, 6.193], [3.836, 6.4, 8.161], [9.908, 4.815, 5.883], [5.872, 1.86, 5.739], [9.747, 0.456, 10.93], [5.21, 6.528, 7.31], [1.084, 8.178, 9.944], [7.708, 3.074, 11.703], [7.77, 8.082, 7.804], [5.412, 7.132, 10.63], [9.493, 6.874, 9.25], [9.162, 8.438, 5.556], [3.307, 0.58, 7.684], [7.985, 6.802, 8.73], [7.765, 2.621, 10.136], [8.318, 4.567, 11.56], [0.934, 4.253, 5.777], [9.57, 0.264, 15.328], [4.21, 3.451, 8.57], [7.239, 1.228, 9.497], [3.99, 1.157, 14.633], [1.001, 9.402, 8.883], [3.214, 1.964, 13.497], [0.987, 2.714, 5.156], [3.834, 1.522, 12.002], [1.383, 4.032, 7.307], [1.86, 5.415, 5.144], [4.829, 0.07, 7.432], [1.25, 2.938, 9.682], [6.061, 3.046, 12.067], [2.594, 0.757, 6.228], [7.766, 3.491, 6.224], [10.246, 1.879, 11.521], [0.278, 0.039, 5.348], [2.464, 6.873, 5.614], [5.786, 8.485, 11.399], [0.528, 1.597, 7.537], [0.182, 6.899, 10.324], [1.073, 1.298, 6.007], [7.421, 9.037, 14.489], [3.622, 8.34, 13.795], [9.096, 5.673, 19.399], [2.683, 9.018, 23.115], [1.213, 9.022, 21.722], [9.803, 2.832, 15.049], [9.184, 9.03, 21.514], [2.685, 2.017, 23.115], [6.402, 10.787, 18.27], [10.411, 10.754, 19.809], [7.874, 7.367, 19.571], [1.537, 10.77, 23.536], [8.021, 6.227, 13.513], [2.684, 5.515, 23.113], [10.601, 3.768, 22.0], [4.766, 6.14, 17.6], [7.938, 5.52, 23.099], [3.982, 7.267, 23.485], [5.347, 7.269, 22.009], [6.09, 3.7, 17.711], [3.981, 10.768, 23.49], [10.084, 3.725, 19.868], [10.305, 7.265, 19.876], [7.411, 3.673, 16.072], [9.184, 2.019, 21.517], [10.103, 9.047, 17.521], [1.216, 5.517, 21.716], [5.345, 10.769, 22.012], [3.61, 5.656, 19.459], [7.864, 7.021, 16.471], [5.109, 10.789, 19.923], [5.142, 7.213, 19.896], [3.93, 9.023, 21.529], [5.151, 9.057, 17.831], [2.63, 7.358, 19.347], [10.071, 2.117, 17.718], [4.972, 3.847, 19.567], [6.459, 9.02, 21.716], [5.348, 3.768, 22.009], [1.062, 3.753, 18.314], [2.283, 2.274, 17.79], [6.462, 2.017, 21.723], [7.002, 0.608, 16.316], [10.603, 7.269, 21.998], [3.804, 8.939, 19.417], [9.234, 7.272, 23.467], [6.791, 10.767, 23.534], [7.936, 9.02, 23.101], [9.187, 5.521, 21.514], [6.564, 7.281, 18.091], [1.537, 3.769, 23.536], [9.233, 10.772, 23.478], [3.933, 2.016, 21.529], [2.708, 10.604, 19.158], [9.16, 8.974, 19.345], [7.272, 5.164, 18.542], [7.939, 2.018, 23.105], [10.599, 10.772, 22.002], [3.982, 3.764, 23.485], [3.644, 2.006, 19.32], [9.119, 1.782, 19.51], [6.462, 5.52, 21.715], [6.792, 3.772, 23.53], [1.54, 7.266, 23.53], [3.4, 3.591, 13.401], [9.232, 3.77, 23.47], [8.484, 1.973, 16.302], [3.933, 5.515, 21.529], [10.059, 1.431, 13.593], [1.215, 2.02, 21.72], [6.793, 7.271, 23.529], [7.885, 10.677, 19.669], [1.482, 3.783, 11.646], [10.356, 4.894, 13.214], [8.24, 2.213, 12.954], [9.676, 10.138, 12.355], [1.591, 1.7, 13.523], [3.224, 6.157, 15.274], [8.204, 0.171, 10.314], [2.073, 7.893, 14.934], [5.027, 1.862, 17.867], [10.171, 5.193, 17.733], [4.681, 4.144, 16.166], [4.933, 9.711, 15.103], [7.79, 8.533, 12.313], [8.773, 8.884, 15.951], [5.073, 5.974, 11.702], [5.19, 4.997, 13.591], [2.717, 9.203, 16.323], [2.366, 3.878, 19.826], [7.641, 9.115, 17.811], [1.281, 10.684, 17.293], [9.282, 5.257, 15.486]]}, "run_times": ["melt and quench of 2 cells with the learned potential PET-MAD, 64 runs (165 atoms): 2,073 to 5,273 s each on 4 vCPUs (AMD EPYC, Intel Xeon).", "r²SCAN relaxation, 128 runs (165 atoms): 131 to 2,076 s each on 16 vCPUs (AMD EPYC, Intel Xeon).", "HSE06 single point, 4 runs (165 atoms): 405 to 463 s each on 16 vCPUs (AMD EPYC)."]}